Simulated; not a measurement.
{"formula": "Pd5InAs", "space_group": "P4/mmm", "property": "pair of antisites", "of": {"defect": "As and In on each other's sites", "charge": 0}, "method": {"name": "r²SCAN supercell, relaxed in a fixed cell", "program": "dft", "known_error": "It wasn't checked against measurement; in our tests larger cells changed it by up to 0.52 eV, and may change it by more where the two atoms aren't neighbours or leave their sites."}, "notes": ["Two nearby atoms of unlike elements, from among As, In and Pd, were exchanged in a supercell of 56 atoms that repeats every 10.7 Å, and all atoms were relaxed in the fixed cell.", "An element's sites are numbered in the order in which the structure lists them."], "values": {"energy_to_exchange_two_nearby_atoms_eV": 2.35}, "structure": {"cell": {"a": 4.01, "c": 7.035}, "sites": [["Pd", "1a", 0, 0, 0], ["Pd", "4i", 0, 0.5, 0.2881], ["In", "1c", 0.5, 0.5, 0], ["As", "1b", 0, 0, 0.5]], "relaxed_in": "r²SCAN", "starting_structure": "a calculated one from the Materials Project"}, "ground_state": {"method": "r²SCAN", "program": "dft", "energy_above_hull_meV_per_atom": 0, "magnetic_order": "none"}, "notes_on_the_results": {"notes": ["The cheapest pair is As–In (4.52 Å), whose exchange takes 2.35 eV.", "The mean distance to the atoms that were nearest to each site goes from 2.50 to 2.60 Å with In on As's site (8 Pd) and from 2.85 to 2.81 Å with As on In's site (12 Pd, which end at 2.66 to 2.90 Å).", "A learned potential (PET-OMat) gave DFT its first guesses, and found no other low minimum by pushing the atoms around this pair, leaving aside any in which it goes back. Also relaxed: In–Pd1 (2.84 Å), 0.02 eV higher; In–Pd2 (2.85 Å), 0.15 eV higher. Part of that comparison is only on the relaxation's coarser k-points. Further pairs were relaxed only with that potential, which puts As–Pd1 (3.52 Å) higher, though it can misrank them, but can't rule out As–Pd2 (2.50 Å)."]}, "run_times": {"this_property": ["The learned potential PET-OMat, relaxations of a supercell with an antisite pair (56 atoms, 5 defect positions): 36 s on 16 vCPUs (AMD EPYC).", "r²SCAN relaxation in a fixed cell, 4 runs (56 atoms, 16 k-points, 4 steps): 56 to 79 s each on 16 vCPUs (Intel Xeon), summing to 4.2 min.", "r²SCAN single point, 8 runs (56 atoms): from 69 s (16 k-points, spin-polarised) to 4.3 min (192 k-points) on 16 vCPUs, summing to 18 min.", "r²SCAN single point, 2 runs (7 atoms): 8 s (128 k-points) and 27 s (1,536 k-points) on 4 vCPUs (Intel Xeon).", "Together these used 6.0 vCPU-hours.", "Its runs, timed or not, include those on the perfect crystal."]}}